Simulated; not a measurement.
{"formula": "NaZnAsS3", "space_group": "P2_1/m", "property": "relaxed structure and formation energy", "method": {"name": "r²SCAN+rVV10", "program": "dft"}, "notes": ["A learned potential took the relaxation's first steps, and DFT finished it. No distortion of lower symmetry was looked for, except any that an order of spins or orbitals brings, so the crystal may be unstable against one.", "The hull is built from a list of measured and predicted phases of these elements, in the same method. Most of those were relaxed by a learned potential and then loosely by DFT, which in a few left the potential's cell as it was.", "A label such as S1 counts that element's sites, in the structure's order.", "The formation energy is relative to bcc Na, hcp Zn, grey As and orthorhombic S₈.", "Our list of phases has no other structure of this formula, so none was compared.", "The gap in r²SCAN+rVV10 is typically 20 to 30% too narrow, by our tests."], "caution": "Some of these results are doubtful; see the notes after them.", "structure": {"cell": {"a": 7.082, "b": 3.738, "c": 9.897, "beta": 103.09}, "sites": [["Na", "2e", 0.1248, 0.25, 0.1735], ["Zn", "2e", 0.8508, 0.25, 0.416], ["As", "2e", 0.4263, 0.25, 0.8393], ["S", "2e", 0.521, 0.25, 0.3145], ["S", "2e", 0.7167, 0.25, 0.9862], ["S", "2e", 0.9919, 0.25, 0.6546]], "relaxed_in": "r²SCAN+rVV10", "before_relaxation": {"source": "a calculated one from the Alexandria database", "space_group": "P2_1/m", "cell": {"a": 8.047, "b": 3.781, "c": 10.053, "beta": 101.02}, "sites": [["Na", "2e", 0.2362, 0.25, 0.241], ["Zn", "2e", 0.8853, 0.25, 0.4063], ["As", "2e", 0.384, 0.25, 0.8555], ["S", "2e", 0.5979, 0.25, 0.3071], ["S", "2e", 0.662, 0.25, 0.9464], ["S", "2e", 0.963, 0.25, 0.6494]]}}, "values": {"formation_energy_eV_per_atom": -0.7, "energy_above_hull_meV_per_atom": 103, "cohesive_energy_eV_per_atom": 3.22, "band_gap_eV": 1.5, "gap_is_direct": false, "least_direct_gap_eV": 1.63, "density_g_per_cm3": 3.38, "volume_Å3_per_atom": 21.26, "magnetic_order": "none", "dimensions_of_bonding": 3, "is_polar": false, "nearest_neighbours_Å": {"As–S": 2.23, "Zn–S": 2.32, "Na–S": 2.78}, "neighbours": {"Na": "6 S (2 at 2.78, 3 at 2.84 and 1 at 3.06 Å) [NaS₆ octahedron, uneven bonds, angles 79 to 96°]", "Zn": "4 S (1 at 2.32, 1 at 2.35 and 2 at 2.36 Å) [ZnS₄ tetrahedron, angles 100 to 126°]", "As": "3 S (1 at 2.23 and 2 at 2.49 Å) [AsS₃ trigonal pyramid]", "S1": "1 Zn at 2.32 Å, 2 As at 2.49 Å and 1 Na at 2.84 Å", "S2": "1 As at 2.23 Å and 3 Na (2 at 2.84 and 1 at 3.06 Å)", "S3": "3 Zn (1 at 2.35 and 2 at 2.36 Å) and 2 Na at 2.78 Å"}, "shortest_distances_of_other_pairs_Å": {"Zn–Zn": 3.02, "Na–Zn": 3.41, "Na–Na": 3.74}, "lowest_mixture_of_other_formulas": [{"formula": "NaAsS2", "space_group": "P2_1/c", "share_of_atoms": 0.667, "formation_energy_eV_per_atom": -0.718, "structure_is_from": "the Materials Project"}, {"formula": "ZnS", "space_group": "F-43m", "share_of_atoms": 0.333, "formation_energy_eV_per_atom": -0.973, "structure_is_from": "the Materials Project"}], "energy_above_that_mixture_meV_per_atom": 103}, "notes_on_the_results": {"notes": ["The crystal's relaxation moved far from the starting structure.", "Through its 6 S, Na shares edges with 4 Na, 1 Zn and 2 As, and corners with 5 Zn and 1 As. Through its 4 S, Zn shares edges with 1 Na and 2 Zn, and corners with 5 Na, 2 Zn (Zn–S–Zn 105°) and 2 As. Through its 3 S, As shares edges with 2 Na, and corners with 1 Na, 2 Zn and 2 As (As–S–As 97°).", "The crystal's strongest bonds, judged by their lengths, formed layers before its relaxation, and now form a three-dimensional network. A bond that joins them, Na–S, has shortened from 4.99 to 3.06 Å.", "No moments survive from a start with parallel spins.", "The band gap is indirect, from a point near k = (0, 0.12, 0.5) to the zone-boundary point k = (0, 0, 0.5). At their nearest, the two edges' k-points lie 0.21 Å⁻¹ apart. The least direct gap lies at the zone-boundary point k = (0, 0, 0.5). Here k is in the reciprocal axes of the conventional cell."], "on_the_method": {"known_error": "On compounds with a large volume per atom in our tests, it missed measured formation enthalpies by 0.06 eV per atom and volumes by 1.7% on average. Its competing phases and elements may have used any of our builds. Put on one zero, their energies agreed within 0.13 meV per atom in nine of ten, but about one magnetic run in fifty ended in another state."}}, "run_times": {"relaxation_and_ground_state": ["The learned potential PET-MAD, first guess at the structure, which DFT may not use (12 atoms): 10 s on 4 vCPUs (Intel Xeon).", "r²SCAN+rVV10 single point (12 atoms, 30 k-points, spin-polarised): 18 s on 4 vCPUs (Intel Xeon).", "r²SCAN+rVV10 single point (12 atoms, 144 k-points): 7 s on 16 vCPUs (Intel Xeon).", "r²SCAN+rVV10 relaxation, 2 runs (12 atoms): 10 s (36 k-points, 8 steps) and 20 s (30 k-points, 15 steps) on 16 vCPUs (Intel Xeon).", "r²SCAN+rVV10 single point with band energies, 2 runs (12 atoms, 36 k-points): 7 s (bands at 48 k-points) and 9 s (bands at 85 k-points) on 16 vCPUs (Intel Xeon).", "Together these used 16 vCPU-minutes."]}}